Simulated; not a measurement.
{"formula": "Y2Pd4InGa3", "space_group": "P-4m2", "property": "orbital make-up of the electronic states", "method": {"name": "r²SCAN, with Löwdin's projections of the states", "program": "our DFT code", "known_error": "In our tests on 61 crystals, our DFT code and VASP agreed within 0.05 eV on a centre and 1 point on a share nine times in ten, but another choice of orbitals often changes a share by 10 to 60% of itself, and typically moves a centre by 0.1 eV, or by 0.3 for an early metal's d and 0.7 for a metal's p."}, "notes": ["Our DFT code projects the states on free atoms' orbitals, made orthogonal by Löwdin's method, and our own script averages over energy, so counts and shares are approximate.", "A shell's centre is the mean energy of the middle 80% of its filled states, over all its element's atoms, and its marks are the means around their 10% and 90% points. Its count includes its share of the bonds, so a formally empty shell has one too.", "Energies are from the Fermi level, and states are counted down to −12 eV, or −17 for Y 4d, In 5s, In 5p, Ga 4s and Ga 4p. A shell may have gaps between its marks, so its centre is a mean and needn't be a level. Weight in a distant band can pull a mark far out, and the centre too.", "Densities of states are of both spins, and are converged to about 5%, except beside narrow peaks and in dips. Those at the Fermi level are averaged over about 0.1 eV, so beside a steep edge they take in its tail.", "The rest of the states lies in shells that aren't named, such as most elements' outer s, or in no orbital, as between the atoms. Most metals' empty p shells aren't projected on, so their neighbours' counts and shares take in part of that weight.", "The d shell of Y is wide enough to take in part of the neighbours' states, so its weight in the filled states and at the Fermi level can be too high.", "These states are calculated without spin–orbit coupling, which would split In 5p."], "structure": {"cell": {"a": 4.091, "c": 11.316}, "sites": [["Y", "2g", 0, 0.5, 0.2466], ["Pd", "1a", 0, 0, 0], ["Pd", "1b", 0.5, 0.5, 0], ["Pd", "2g", 0, 0.5, 0.6548], ["In", "1c", 0.5, 0.5, 0.5], ["Ga", "1d", 0, 0, 0.5], ["Ga", "2g", 0, 0.5, 0.871]], "relaxed_in": "r²SCAN", "starting_structure": "a calculated one from the Alexandria database"}, "values": {"filled_shells": {"Y 4d": {"electrons_per_atom": 1.8, "centre_eV": -2.45, "lower_mark_eV": -6.4, "upper_mark_eV": -0.3}, "Pd 4d": {"electrons_per_atom": 9.3, "centre_eV": -3.55, "lower_mark_eV": -4.9, "upper_mark_eV": -2.3}, "In 5s": {"electrons_per_atom": 1.0, "centre_eV": -6.12, "lower_mark_eV": -9.2, "upper_mark_eV": -1.4}, "In 5p": {"electrons_per_atom": 2.2, "centre_eV": -3.37, "lower_mark_eV": -7.8, "upper_mark_eV": -0.4}, "Ga 4s": {"electrons_per_atom": 1.2, "centre_eV": -6.79, "lower_mark_eV": -8.7, "upper_mark_eV": -1.8}, "Ga 4p": {"electrons_per_atom": 2.3, "centre_eV": -2.98, "lower_mark_eV": -5.9, "upper_mark_eV": -0.5}}, "states_at_the_fermi_level_per_eV_per_atom": 0.56, "mean_states_per_eV_per_atom_in_ranges_from_the_fermi_level": {"−1.5 to 0 eV": 0.43, "−0.3 to 0 eV": 0.47, "0 to 0.3 eV": 0.61, "0 to 1.5 eV": 0.48}, "shares_at_the_fermi_level_percent": {"Y 4d": 31, "Ga 4p": 30, "Pd 4d": 19, "In 5p": 10, "Ga 4s": 2, "In 5s": 1, "the rest": 7}, "states_at_the_fermi_level_per_eV_per_atom_of_its_element": {"Y 4d": 0.86, "Pd 4d": 0.26, "In 5s": 0.058, "In 5p": 0.56, "Ga 4s": 0.042, "Ga 4p": 0.57}}, "ground_state": {"method": "r²SCAN", "program": "our DFT code", "energy_above_hull_meV_per_atom": 34, "magnetic_order": "none"}, "notes_on_the_results": {"notes": ["Within 1.5 eV of the Fermi level the density of states, per eV and atom and averaged over about 0.1 eV, is highest (0.63) at +0.15 eV. Within 1.5 eV of the Fermi level it is lowest (0.33) at +1.40 eV."]}, "run_times": {"this_property": ["Our DFT code, r²SCAN single point with density of states (10 atoms, 324 k-points, 1,536-point k-mesh for the density of states): 28 s on 16 vCPUs (AMD EPYC)."]}}